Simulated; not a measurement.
{"formula": "PdGaSn3", "space_group": "C2/m", "property": "Mössbauer parameters", "of": {"nucleus": "119Sn"}, "method": {"name": "r²SCAN", "program": "dft", "known_error": "In our tests its isomer shifts missed 27 measured ones by 0.12 mm/s on average, and its splittings were typically a quarter off, and too large for tin(II)."}, "notes": ["The parameters are for atoms at rest. Velocities are for the γ ray of 23.87 keV. The splitting has the sign of eQVzz, for the excited level's tabulated quadrupole moment Q of −132 mb (Stone, IAEA, INDC(NDS)-0833, 2021). A site's number counts its element's sites in the structure's order.", "The isomer shift is against CaSnO₃ or SnO₂, from the density at the nucleus by a straight line that is fitted to the measured shifts of 27 sites. How well it ranks similar crystals hasn't been tested.", "Spin–orbit coupling is left out, which can move the gradients at and beside Sn. In our tests it moved some heavy elements' by next to nothing, and Bi's in Bi₂Se₃ by over half.", "Where the asymmetry is near 1, the signs and Vzz's axis say little.", "The remaining notes are on the crystal's structure and ground state.", "r²SCAN puts grey tin, the reference for Sn, about 0.1 eV per atom too far below white tin, the metal (against the real difference in Mehl et al., arXiv:2010.07168). So a metal's formation energy can be about 0.1 eV too high for each Sn atom, as our fit to measured intermetallics also finds, with a wide scatter. That changes its energy above the hull only where elemental Sn is a competing phase."], "values": {"sites": {"Sn1": {"isomer_shift_mm_per_s": 2.68, "quadrupole_splitting_mm_per_s": 0.59, "Vzz_1e21_V_per_m2": -6.76, "asymmetry": 0.58, "Vzz_axis": "towards a neighbouring Pd"}, "Sn2": {"isomer_shift_mm_per_s": 2.48, "quadrupole_splitting_mm_per_s": -0.6, "Vzz_1e21_V_per_m2": 6.49, "asymmetry": 0.83, "Vzz_axis": "at 85° to its shortest bond (to Pd)"}}, "mean_isomer_shift_mm_per_s": 2.55}, "structure": {"cell": {"a": 10.38, "b": 8.651, "c": 6.477, "beta": 127.15}, "sites": [["Pd", "4i", 0.2449, 0, 0.1186], ["Ga", "4i", 0.0546, 0, 0.2524], ["Sn", "4i", 0.4279, 0, 0.6702], ["Sn", "8j", 0.1972, 0.1947, 0.7242]], "relaxed_in": "r²SCAN", "starting_structure": "a calculated one from the Alexandria database"}, "ground_state": {"method": "r²SCAN", "program": "dft", "energy_above_hull_meV_per_atom": 158, "magnetic_order": "none"}, "notes_on_the_results": {"notes": ["By Löwdin's projections, Sn1's valence shell holds 1.62 s and 2.35 p electrons, of which the p orbital along the axis of Vzz holds 0.82 electrons, and the two across it 0.76 each on average; Sn2's valence shell holds 1.53 s and 2.39 p electrons, of which the p orbital along the axis of Vzz holds 0.76 electrons, and the two across it 0.82 each on average. These counts move charge from anions to cations, so they compare only between sites with like neighbours, and to about 0.03 electron. In our tests an imbalance of under 0.2 electron followed the gradient poorly. In a few test crystals an s electron was worth about +3.6 mm/s of shift, and a p electron −0.4."]}, "run_times": {"this_property": ["r²SCAN single point with electric field gradients, 2 runs (10 atoms): 13 s (768 k-points) and 60 s (1,872 k-points) on 16 vCPUs.", "r²SCAN single point (10 atoms, 392 k-points): 11 s on 16 vCPUs (AMD EPYC).", "Together these used 22 vCPU-minutes."]}}